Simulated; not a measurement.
{"formula": "LaInBr", "space_group": "R-3m", "property": "orbital make-up of the electronic states", "method": {"name": "r²SCAN+rVV10, with Löwdin's projections of the states", "program": "our DFT code", "known_error": "In our tests on 61 crystals, our DFT code and VASP agreed within 0.05 eV on a centre and 1 point on a share nine times in ten, but another choice of orbitals often changes a share by 10 to 60% of itself, and typically moves a centre by 0.1 eV, or by 0.3 for an early metal's d and 0.7 for a metal's p."}, "notes": ["Our DFT code projects the states on free atoms' orbitals, made orthogonal by Löwdin's method, and our own script averages over energy, so counts and shares are approximate.", "A shell's centre is the mean energy of the middle 80% of its filled states, over all its element's atoms, and its marks are the means around their 10% and 90% points. Its count includes its share of the bonds, so a formally empty shell has one too.", "Energies are from the valence-band top, and states are counted down to −12 eV, or −17 for La 5d, In 5s, In 5p and Br 4p. A shell may have gaps between its marks, so its centre is a mean and needn't be a level. Weight in a distant band can pull a mark far out, and the centre too.", "The shares of the highest filled and the lowest empty state are means over any states that are degenerate with them. Those within 0.3 eV can differ, since a flatter band nearby can outweigh that state.", "The rest of the states lies in shells that aren't named, such as most elements' outer s, or in no orbital, as between the atoms. Most metals' empty p shells aren't projected on, so their neighbours' counts and shares take in part of that weight.", "The d shell of La is wide enough to take in part of the neighbours' states, so its weight in the filled states can be too high.", "The f shell of La is empty in the free atom, so its count is mixed in from other states, and its weight in the filled states depends much on the projection.", "r²SCAN puts the empty f levels of La too low, so their share of the lowest empty states can be too high.", "These states are calculated without spin–orbit coupling, which would split Br 4p and In 5p."], "caution": "The crystal's structure or ground state is in some doubt; see the notes after the results.", "values": {"filled_shells": {"La 5d": {"electrons_per_atom": 1.9, "centre_eV": -2.74, "lower_mark_eV": null, "upper_mark_eV": -0.5}, "La 4f": {"electrons_per_atom": 0.2, "centre_eV": -1.89, "lower_mark_eV": -4.9, "upper_mark_eV": -0.3}, "In 5s": {"electrons_per_atom": 1.0, "centre_eV": -5.82, "lower_mark_eV": -7.8, "upper_mark_eV": -2.9}, "In 5p": {"electrons_per_atom": 2.2, "centre_eV": -2.15, "lower_mark_eV": -6.0, "upper_mark_eV": -0.7}, "Br 4p": {"electrons_per_atom": 5.3, "centre_eV": -4.82, "lower_mark_eV": -5.5, "upper_mark_eV": -4.1}}, "shares_within_0.3_eV_of_the_valence_band_top_percent": {"La 5d": 54, "In 5p": 23, "La 4f": 11, "Br 4p": 5, "In 5s": 1, "the rest": 6}, "shares_within_0.3_eV_of_the_conduction_band_bottom_percent": {"La 5d": 79, "In 5p": 8, "La 4f": 5, "Br 4p": 3, "In 5s": 1, "the rest": 5}, "shares_of_the_highest_filled_state_percent": {"La 5d": 58, "In 5p": 17, "La 4f": 14, "Br 4p": 8, "the rest": 4}, "shares_of_the_lowest_empty_state_percent": {"La 5d": 83, "In 5p": 8, "Br 4p": 1, "La 4f": 1, "In 5s": 1, "the rest": 5}}, "structure": {"cell": {"a": 4.613, "c": 31.374}, "sites": [["La", "6c", 0, 0, 0.0726], ["In", "6c", 0, 0, 0.3478], ["Br", "6c", 0, 0, 0.209]], "relaxed_in": "r²SCAN+rVV10", "starting_structure": "a calculated one from the Alexandria database"}, "ground_state": {"method": "r²SCAN+rVV10", "program": "our DFT code", "energy_above_hull_meV_per_atom": 51, "magnetic_order": "none"}, "notes_on_the_results": {"notes": ["Part of La 5d lies far down, among the s bands, which pull its lower mark down to −7.5 eV, so that isn't given as a value.", "The remaining notes are on the crystal's structure and ground state.", "In r²SCAN+rVV10, a gap as narrow as this crystal's is often half the real one, or less."]}, "run_times": {"this_property": ["Our DFT code, r²SCAN+rVV10 single point with density of states (6 atoms, 8×8×8 k-mesh, 14×14×14 k-mesh for the density of states): 24 s on 16 vCPUs (Intel Xeon)."]}}